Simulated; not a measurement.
{"formula": "BiNi2BP2O10", "space_group": "P2_1/m", "property": "vacancy", "of": {"defect": "B vacancy", "charge": 0}, "method": {"name": "r²SCAN+U (U = 2.4 eV on Ni) supercell, relaxed in a fixed cell", "program": "dft"}, "notes": ["It is in an antiferromagnetic supercell of 128 atoms that repeats every 10.2 Å.", "In the compound the chemical potential of B is at most its element's, and wherever it is lower, the vacancy costs less by as much.", "Only the neutral defect was calculated, though in a crystal with a gap a charged one may cost less.", "The values leave out spin–orbit coupling.", "The remaining notes are on the crystal's structure and ground state.", "In our tests on oxides of divalent Mn or Ni, the gap in r²SCAN with a U was mostly too narrow, by up to 1.8 eV.", "r²SCAN+U can choose the wrong magnetic order, or give one to a crystal that really has none."], "values": {"formation_energy_with_its_atom_put_in_its_element_eV": 10.58, "element_as": "α-rhombohedral B (space group R-3m)", "change_of_net_moment_muB": 3.0}, "structure": {"cell": {"a": 5.052, "b": 11.262, "c": 6.335, "beta": 107.1}, "sites": [["Bi", "2e", 0.2489, 0.25, 0.0566], ["Ni", "4f", 0.1509, 0.6058, 0.6648], ["B", "2e", 0.4377, 0.25, 0.512], ["P", "4f", 0.2937, 0.5645, 0.2144], ["O", "2e", 0.1513, 0.25, 0.3639], ["O", "2e", 0.6258, 0.25, 0.3743], ["O", "4f", 0.0833, 0.5492, 0.3451], ["O", "4f", 0.1463, 0.6253, 0.9922], ["O", "4f", 0.4303, 0.0518, 0.1815], ["O", "4f", 0.4658, 0.1446, 0.6542]], "relaxed_in": "r²SCAN+U (U = 2.4 eV on Ni)", "starting_structure": "a measured one from the Crystallography Open Database"}, "ground_state": {"method": "r²SCAN+U", "program": "dft", "energy_above_hull_meV_per_atom": 0, "magnetic_order": "antiferromagnetic"}, "notes_on_the_results": {"notes": ["Relaxing moves the nearest atoms: 4 O by 0.06 to 0.37 Å outwards.", "The crystal's gap in r²SCAN+U is 4.09 eV, and the vacancy leaves 3.0 empty states in it, about 1.0 eV above the valence band. Further empty levels lie down to about 0.3 eV under the conduction band.", "If B's charge in the crystal is +3, as was assumed, its vacancy leaves three holes. A U can hold them on single atoms, so relaxations were started with them on chosen atoms, and with none chosen. In the lowest, no single atom with a U takes up much of them. Of the three starts, one ended in that state. The start on 1 Ni at 3.1 Å and 2 Ni at 3.3 Å ended with them partly on 1 Ni at 3.1 Å, 0.13 eV higher, and with a net moment of 1.0 μB in the cell against the lowest's 3.0. The start on 1 Ni at 3.1 Å, 1 Ni at 3.3 Å and 1 Ni at 4.5 Å ended with them on no single atom with a U, 0.23 eV higher. No start put a lone hole on a single anion. Other placements may be lower.", "A learned potential (PET-OMat) gave DFT its first guess. It also pushed the atoms around this vacancy to look for other minima, and the lowest that it reached in that way led DFT to the same energy as another starting structure. Two further starting structures for DFT had a new bond between two of the vacancy's anions. Those gave no clearly lower form. Also relaxed: the same site from a starting structure with bonded anions, 0.28 eV higher (its largest move is O's 0.26 Å); the same site from a starting structure with bonded anions, 0.36 eV higher (its largest move is O's 1.39 Å, its shortest new contact is O–O at 1.33 Å and its highest filled level lies about 0.5 eV above the valence band)."]}, "run_times": {"this_property": ["The learned potential PET-OMat, relaxations of a supercell with a vacancy (127 atoms, 1 defect position): 2.6 min on 16 vCPUs (AMD EPYC).", "r²SCAN+U relaxation in a fixed cell, 13 runs (6 k-points, spin-polarised): from 2.5 min (128 atoms, 5 steps) to 12 min (127 atoms, 16 steps) on 16 vCPUs (AMD EPYC), summing to 72 min.", "r²SCAN+U single point, 3 runs (spin-polarised): from 17 s (32 atoms, 24 k-points) to 2.9 min (127 atoms, 12 k-points) on 16 vCPUs (AMD EPYC), summing to 3.7 min.", "Together these used 21 vCPU-hours.", "Its runs, timed or not, include those on the perfect crystal, but not any shared ones behind its element's energy."]}}